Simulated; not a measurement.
{"formula": "Nb0.222V0.778Si2", "space_group": "P6_222", "property": "random alloy", "of": {"alloy": "Nb1-xVxSi2", "x": 0.778}, "method": {"name": "r²SCAN on a special quasirandom cell of 54 atoms, at 0 K and without the entropy of mixing", "program": "The DFT code, and icet 4.0 for the arrangement", "known_error": "We have no test on such alloys, and in our tests on eight alloys of two metals, the mixing energy missed the measured or fitted one by 17 meV per atom on average, and by 48 in Cu–Au."}, "notes": ["The cell holds only 4 Nb atoms, so it is a rough stand-in for a random alloy.", "The distances are means over each shared site's 10 nearest atoms.", "The formation energy is relative to bcc V, bcc Nb and diamond Si."], "structure": {"cell": {"a": 4.597, "c": 6.39}, "sites": [[{"Nb": 0.222, "V": 0.778}, "3c", 0.5, 0, 0], ["Si", "6i", 0.1617, 0.3234, 0]], "relaxed_in": "r²SCAN", "starting_structure": "one between the relaxed NbSi2 and VSi2, both begun in the structure of NbSi2, which is a measured one from the Crystallography Open Database"}, "values": {"mixing_energy_meV_per_atom": 21.4, "interaction_parameter_eV_per_shared_site": 0.371, "formation_energy_eV_per_atom": -0.459, "net_spin_moment_μB_per_atom": 0.0, "density_g_per_cm3": 4.96, "volume_Å3_per_atom": 13.0, "volume_above_vegards_law_percent": 0.5, "mean_nearest_neighbour_distances_Å": {"Nb–Si": 2.64, "V–Si": 2.59}}, "ground_state": {"method": "r²SCAN", "program": "dft", "energy_above_hull_meV_per_atom": 21}, "notes_on_the_results": {"notes": ["The mixing energy takes the end members on the cell's own k-points, and would be 21.5 meV per atom with them on their usual meshes. In our tests on small cells of metals, the k-points left errors of up to 4 meV per atom in the mixing energy.", "The cell's spins were started in the ferromagnetic order that was found for VSi2. No other start was tried, so a lower state may exist, and a real alloy's spins may be disordered. The mixing energy is taken from each end member's own lowest state, which for NbSi2 has no moments.", "The cell ended with next to no moment.", "The structure is the supercell's average, in NbSi2's symmetry, and the atoms lie up to 0.09 Å from its sites. A learned potential took the relaxation's first steps, and DFT finished it."]}, "run_times": {"this_property": ["r²SCAN single point, 5 runs (9 atoms): from 7 s (384 k-points, light settings) to 12 s (968 k-points) on 4 vCPUs (AMD EPYC), summing to 50 s.", "r²SCAN relaxation (9 atoms, 384 k-points, 4 steps): 10 s on 4 vCPUs (AMD EPYC).", "r²SCAN single point with band energies (9 atoms, 384 k-points, bands at 152 k-points): 21 s on 4 vCPUs (AMD EPYC).", "The learned potential PET-OMat, first guess at the structure, which DFT may not use (9 atoms): 9 s on 4 vCPUs (AMD EPYC).", "r²SCAN single point, 9 runs: from 5 s (9 atoms, 384 k-points, light settings) to 24 s (9 atoms, 968 k-points, spin-polarised) on 4 vCPUs (AMD EPYC), summing to 2.2 min.", "r²SCAN single point, 7 runs: from 11 s (18 atoms, 192 k-points, spin-polarised, light settings) to 5.8 min (54 atoms, 140 k-points, spin-polarised) on 16 vCPUs (AMD EPYC), summing to 13 min.", "r²SCAN relaxation (9 atoms, 384 k-points, 5 steps): 12 s on 4 vCPUs (AMD EPYC).", "r²SCAN relaxation, 2 runs: 7 s (9 atoms, 968 k-points, 4 steps) and 5.7 min (54 atoms, 60 k-points, spin-polarised, 5 steps) on 16 vCPUs (AMD EPYC).", "r²SCAN single point with band energies (9 atoms, 968 k-points, bands at 182 k-points, spin-polarised): 14 s on 16 vCPUs (AMD EPYC).", "The learned potential PET-OMat, relaxations of the shaken end members, with the choice of their supercell (54 atoms): 23 s on 4 vCPUs (AMD EPYC).", "icet and the learned potential PET-OMat, search for a special quasirandom structure, and its relaxation to start DFT from (54 atoms): 26 s on 4 vCPUs (AMD EPYC).", "Together these used 5.3 vCPU-hours.", "Its runs, timed or not, include those on its pure end members."]}}